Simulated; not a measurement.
{"formula": "Na8Si7O18", "space_group": "R-3m", "property": "point defect", "of": {"defect": "O vacancy", "site": ["O", "18h", 0.0834, 0.9166, 0.0854]}, "method": {"name": "HSE06 supercell at one k-point, with the atoms held where r²SCAN left them after a search in PBEsol, and corrected for its size", "program": "VASP 6.6.1, with our DFT code for the band gap and the permittivities, and pydefect 0.10.1 for the correction", "known_error": "Seven anion vacancies' levels were 0.5 eV from measured ones on average."}, "notes": ["The remaining notes are on the crystal's structure and ground state.", "The measured crystal that matches it was made under high pressure, and may be only metastable at normal pressure.", "The gap in r²SCAN is typically 20 to 30% too narrow, by our tests."], "caution": "Some of these results are doubtful; see the notes after them.", "values": {"host_band_gap_eV": 6.5, "stable_charges": [2, 1, 0, -1], "transition_levels": [{"charges": "+2/+1", "above_valence_band_eV": 2.48, "below_conduction_band_eV": 4.02}, {"charges": "+1/0", "above_valence_band_eV": 3.39, "below_conduction_band_eV": 3.11}, {"charges": "0/-1", "above_valence_band_eV": 6.5, "below_conduction_band_eV": 0.0}]}, "structure": {"cell": {"a": 9.896, "c": 12.995}, "sites": [["Na", "6c", 0, 0, 0.2349], ["Na", "9d", 0.5, 0, 0.5], ["Na", "9e", 0.5, 0, 0], ["Si", "3a", 0, 0, 0], ["Si", "18h", 0.1557, 0.8443, 0.5724], ["O", "18g", 0.2655, 0, 0.5], ["O", "18h", 0.0834, 0.9166, 0.0854], ["O", "18h", 0.1105, 0.8895, 0.6775]], "relaxed_in": "r²SCAN", "starting_structure": "a measured one from the Crystallography Open Database"}, "ground_state": {"method": "r²SCAN", "program": "our DFT code", "energy_above_hull_meV_per_atom": 30, "magnetic_order": "none"}, "notes_on_the_results": {"notes": ["The perfect crystal gains by a distortion that a defect or a carrier set off in another calculation, so it is probably unstable at 0 K, and these numbers are for the undistorted form.", "Charges from +2 to −2 were calculated, in a supercell of 66 atoms whose images lie 9.9 Å apart. There, at one mean-value k-point, away from Γ, VASP relaxed 15 defect structures with PBEsol, and then, with r²SCAN, the best at each charge that the defect held. A relaxation stops, often at its first step in the second functional, once it is predicted to gain under 4 meV more in the first or 8 meV in the second, and that gain is counted. One that runs out of steps may have up to 50 meV left. The size correction (after Kumagai and Oba) uses a static permittivity of 6.4 to 8.5 by axis. Of two sites it is on the one that is lowest at a charge of +2, by 0.75 eV in PBEsol. Its other charges were started only there, and on another site its levels may differ.", "VASP then ran HSE06 on four of the defect's structures and on the perfect cell, with the atoms held. Those are the states that were stable in r²SCAN or might become so, and the hybrid hasn't tested any other charge. The valence-band top is the perfect cell's highest level, moved by r²SCAN's step from its k-point to the true top, and the gap of 6.5 eV is HSE06's by our DFT code.", "As the Fermi level rises through the gap, the defect's charge goes from +2 to +1, then 0, then −1. (+2/+1) lies 2.48 eV above the valence-band top and 4.02 eV below the conduction-band bottom. (+1/0) lies 3.39 eV above the valence-band top and 3.11 eV below the conduction-band bottom. (0/−1) lies 6.50 eV above the valence-band top and 0.00 eV below the conduction-band bottom.", "Counting from the valence-band top, the study from r²SCAN's energies, in the same gap, has (+2/+1) at 2.40 eV; (+1/0) at 3.42 eV; (0/−1) at 6.45 eV.", "At a charge of +2, its 2 nearest Si (at first 1.62 to 1.81 Å away) move by 0.3 to 0.8 Å outwards. At a charge of +1, with one unpaired electron and 48% of the atoms' spin on one Si, its 2 nearest Si (at first 1.62 to 1.81 Å away) move about 0.2 Å outwards. At a charge of 0, its 2 nearest Si (at first 1.62 to 1.81 Å away) move by up to 0.1 Å outwards and 0.2 Å inwards. At a charge of −1, with one unpaired electron and 43% of the atoms' spin on one Si, its 2 nearest Si (at first 1.62 to 1.81 Å away) move by up to 0.3 Å inwards.", "It didn't settle on every site, so a lower one may have been missed.", "The level (0/−1) lies so near the conduction-band bottom that the charge −1 may not be stable. HSE06 often makes so wide a gap too narrow, by a few tenths of an eV or, in the widest, by over 2 eV, so levels may lie further from one edge or both than is given, and one just inside the true gap may be missed."]}, "run_times": {"this_property": ["Our DFT code, r²SCAN single point (33 atoms, 32 k-points): 37 s on 4 vCPUs (Intel Xeon).", "Our DFT code, HSE06 single point with band energies (33 atoms, 3×3×3 k-mesh, bands at 3 k-points): 2.0 min on 16 vCPUs (Intel Xeon).", "Our DFT code, r²SCAN single point with band energies (33 atoms, 54 k-points, bands at 4 k-points): 28 s on 4 vCPUs (Intel Xeon).", "Our DFT code, r²SCAN DFPT Γ-point phonons, permittivity and Born charges with their ground state (33 atoms, 32 k-points, further k-points of its own for the field's response): 1.7 min on 16 vCPUs (Intel Xeon).", "pydefect, finite-size charge corrections, 19 runs: 2 to 3 s each on 4 vCPUs, summing to 43 s.", "Its runs, timed or not, include those on the perfect crystal, and the semilocal search for the defect's structures."]}}